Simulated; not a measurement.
{"formula": "RbMgInBr6", "space_group": "P-31c", "property": "effective masses", "method": {"name": "r²SCAN+rVV10 without spin–orbit coupling or phonons, as the bare bands' conductivity masses, averaged over each edge's carriers at 300 K", "program": "The DFT code and BoltzTraP2 26.3.1", "known_error": "We have no test on bands as narrow as its holes', whose masses depend strongly on the functional, and whose real carriers often hop as small polarons, while in our tests the electrons' masses of 12 semiconductors were 8% off HSE06's."}, "notes": ["A carrier's mass is the harmonic mean over directions.", "The distance to the next band is the least at one k-point, among the states within 0.1 eV of the edge.", "Spin–orbit coupling on its heavy atoms can change the masses markedly.", "Coordinates of k are in the reciprocal axes of the conventional cell.", "The remaining notes are on the crystal's structure and ground state.", "The gap of a halide in r²SCAN+rVV10 is typically 25 to 35% too narrow, by our tests."], "caution": "Some of these results are doubtful; see the notes after them.", "values": {"electron_mass_mₑ": 0.86, "electron_masses_by_direction_mₑ": {"in the ab plane": 0.75, "along c": 1.2}, "electron_density_of_states_mass_mₑ": 0.79, "effective_density_of_conduction_states_at_300_K_per_cm3": 1.8e+19, "conduction_bottom_at": "Γ", "distance_to_the_next_conduction_band_eV": 0.06, "hole_mass_mₑ": 4.2, "hole_masses_by_direction_mₑ": {"in the ab plane": 3.0, "along c": 24}, "hole_density_of_states_mass_mₑ": 14, "effective_density_of_valence_states_at_300_K_per_cm3": 1.4e+21, "valence_top_at": "near k = (0.07, 0.07, 0.33)", "distance_to_the_next_valence_band_eV": 0.0}, "structure": {"cell": {"a": 6.895, "c": 15.059}, "sites": [["Rb", "2b", 0, 0, 0], ["Mg", "2c", "1/3", "2/3", 0.25], ["In", "2d", "2/3", "1/3", 0.25], ["Br", "12i", 0.0019, 0.3686, 0.1475]], "relaxed_in": "r²SCAN+rVV10", "starting_structure": "a calculated one from the Alexandria database"}, "ground_state": {"method": "r²SCAN+rVV10", "program": "dft", "energy_above_hull_meV_per_atom": 25, "magnetic_order": "none"}, "notes_on_the_results": {"notes": ["With spin–orbit coupling the valence top is at Γ, so the holes' masses may differ from these."]}, "run_times": {"this_property": ["r²SCAN+rVV10 single point with band energies, 5 runs (18 atoms, 32 k-points): from 4 s (bands at 17 k-points) to 48 s (bands at 320 k-points) on 16 vCPUs, summing to 2.3 min.", "r²SCAN+rVV10 single point with band energies (18 atoms, 32 k-points, bands at 1 k-point): 6 s on 4 vCPUs (AMD EPYC).", "BoltzTraP2, band interpolation and Boltzmann transport (18 atoms, 14 bands, 352 irreducible k-points): 6 s on 4 vCPUs (AMD EPYC).", "Together these used 38 vCPU-minutes."]}}